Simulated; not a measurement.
{"formula": "Sc2HfFe", "space_group": "Pnma", "property": "electric field gradients and quadrupole couplings", "method": {"name": "r²SCAN", "program": "dft", "known_error": "In our tests on 74 crystals, none a known magnet or with a U, 83 quadrupole couplings lay typically 10% from the measured ones, but small ones can be far off, and in four salts with nearly degenerate d orbitals Fe's Mössbauer splittings were mostly 1.6 to 3 times too large."}, "notes": ["The gradients are for atoms at rest. Vzz is the tensor's principal value of largest size. A coupling is the size of eQVzz/h, for the isotope's tabulated quadrupole moment Q (Stone, IAEA, INDC(NDS)-0833, 2021).", "Spin–orbit coupling is left out, which can move the gradients at and beside Hf. In our tests it moved some heavy elements' by next to nothing, and Bi's in Bi₂Se₃ by over half.", "The gradients are those of the magnetic state, whose order, uneven filling of the orbitals or slight distortion can give a site a gradient or an asymmetry that the structure's symmetry forbids. Where it makes a site's atoms differ, the largest is given. An NQR line leaves out the hyperfine field of that order, which would split it.", "The remaining notes are on the crystal's structure and ground state.", "r²SCAN puts the magnetic metals Cr, Fe and Co too low in energy beside many of their compounds, so one that has been made can seem unstable, most of all where that element is among its competing phases.", "r²SCAN can give a metal moments that are too large, or that the real one lacks, and can choose the wrong order."], "caution": "Some of these results are doubtful; see the notes after them.", "structure": {"cell": {"a": 6.534, "b": 8.432, "c": 5.866}, "sites": [["Sc", "8d", 0.1813, 0.0589, 0.176], ["Hf", "4c", 0.0408, 0.25, 0.6151], ["Fe", "4c", 0.3924, 0.25, 0.4764]], "relaxed_in": "r²SCAN", "starting_structure": "a guess, made by putting other elements into a known structure and scaling its cell"}, "values": {"sites": {"Sc": {"Vzz_1e21_V_per_m2": -2.9, "asymmetry": 0.36, "Vzz_axis": "towards a neighbouring Fe", "isotope": "45Sc", "quadrupole_coupling_size_MHz": 15.4, "highest_NQR_line_MHz": 3.26}, "Hf": {"Vzz_1e21_V_per_m2": -13.8, "asymmetry": 0.51, "isotope": "177Hf", "quadrupole_coupling_size_MHz": 1122, "highest_NQR_line_MHz": 234}, "Fe": {"Vzz_1e21_V_per_m2": 3.69, "asymmetry": 0.81}}}, "ground_state": {"method": "r²SCAN", "program": "dft", "energy_above_hull_meV_per_atom": 162, "magnetic_order": "antiferromagnetic"}, "notes_on_the_results": {"notes": ["At Hf and Fe, a coarser mesh of k-points may change the gradient by up to a quarter, or by 0.04 × 10²¹ V/m² where it is small.", "Where the asymmetry is near 1, Vzz's sign and axis say little."]}, "run_times": {"this_property": ["r²SCAN single point with electric field gradients, 2 runs (16 atoms, spin-polarised): 5.4 min (560 k-points) and 5.8 min (280 k-points) on 16 vCPUs (Intel Xeon)."]}}